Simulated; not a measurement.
{"property": "adsorption energy", "adsorbate": "O3", "adsorbate_name": "ozone", "adsorbate_formula": "O3", "surface": "bare monoclinic ZrO₂(001)", "series": ["Adsorption of oxidants on bare monoclinic ZrO₂(001), changing the oxidant", "Adsorption of O3 on monoclinic ZrO₂(001), changing how the surface is ended"], "definition": "The energy of the slab with one adsorbate, less those of the relaxed clean slab and the free adsorbate, so that a negative one means binding. It has no zero-point, thermal or spin–orbit term.", "method": "Plane-wave PAW DFT, with a dipole correction and Gaussian smearing of 0.01 eV, extrapolated to none. r²SCAN+rVV10 relaxed the slabs at a cutoff of 570 eV with the Γ point. rev-vdW-DF2, RPBE-D3, HSE06-D3 and ωB97M-V are self-consistent single points on those structures, at 510 eV (570 for ωB97M-V). D3 is the dftd3 library's, with zero damping for RPBE and Becke–Johnson damping for HSE06. The free adsorbate is in a box, at Γ. The DFT code's cutoffs are the middle of a smooth edge, and its single points have its search for lower electronic states. The slab's runs have no spin, and that with the adsorbate was tested for a magnetic state.", "slab": "The slab was cut from the bulk crystal, with 4 trilayers, of which the lowest is held. Its back is bare and relaxed. Its cell has 64 O and 32 Zr, and one adsorbate on one side, which is 0.93 per nm².", "search": "The learned potential PET-MAD with D3 proposed poses from 80 starts and 24 further moves. DFT took a few steps in 10 trials, and went on to relax 5. The search was for the whole molecule, and didn't look for its reactions, whose products may lie much lower. Starts were put in contact, so a barrier may lie between the gas and a structure here.", "known_errors": "Against 25 measured energies of small molecules on bare MgO, TiO₂ and ZnO, r²SCAN+rVV10 passed our check. It missed them by 0.12 eV on average (20% of their mean), always binding too strongly, and changes between like cases by 0.08 eV (23%). The other methods' errors in the energies were 9% in rev-vdW-DF2, 17% in RPBE-D3, 24% in HSE06-D3 and 19% in ωB97M-V. In 76 adsorptions of molecules on silicon and, less often, its oxide and nitride, mostly weak ones, the mean differences from our values corrected to CCSD(T) were 8% (0.05 eV) for r²SCAN+rVV10, 10% for rev-vdW-DF2, 12% for ωB97M-V, 15% for RPBE-D3 and 17% for HSE06-D3. In 70 random cases, two searches that were at least as thorough as this one differed by over 0.05 eV in five (by up to 1.2 eV, or about 50%), and in a sixth only one of them found a minimum with the molecule whole. So a lower structure is missed in a few per cent or more. In 25 cases, 1.3 to 2 times the area moved the energy by 0.02 eV on average (1%), and 0.19 at most. In 27 cases on nine crystalline faces, a slab half as thick again moved it by 0.01 eV on average (1%) and 0.08 at most, but on rutile TiO₂(110) the thickness moved it by up to 0.3 eV (12%).", "notes": ["The energies here count from a higher, metastable form."], "adsorption_energy_eV": {"r²SCAN+rVV10": -1.78, "rev-vdW-DF2": -1.39, "RPBE-D3": -0.79, "HSE06-D3": -1.77, "ωB97M-V": -2.0}, "agreement": "The 5 functionals agree on the sign. They span 1.21 eV, or 68% of r²SCAN+rVV10's value.", "lower_product_from_another_start": {"about": "So in r²SCAN+rVV10 the whole adsorbate is at best metastable. The barrier to this wasn't calculated and may be high, and other products may lie lower.", "binding": "It is split into O2 (bonded to the surface's Zr) and O (bonded to the surface's O and Zr). Within the adsorbate 1 O–O bond opened. Within the slab 1 Zr–O bond opened.", "energy_from_the_same_zero_eV": {"r²SCAN+rVV10": -2.19, "rev-vdW-DF2": -1.61, "RPBE-D3": -1.18, "HSE06-D3": -2.28, "ωB97M-V": -2.29}}, "in_r²SCAN+rVV10": {"geometry": {"about": "A bond here is a distance within 0.4 Å of the sum of two covalent radii, or 0.3 Å with H.", "binding": "1 of its O is bonded to 2 Zr of the surface; 1 of its O is bonded to 1 O of the surface. Within the slab 1 Zr–O bond opened and 1 Zr–O bond formed.", "bonds_to_the_surface": {"adsorbate O (which had bonds to 1 O) to surface Zr (which had bonds to 5 O)": {"ang": [2.19], "bond_index_ICOBI": [0.49]}, "adsorbate O (which had bonds to 1 O) to surface O (which had bonds to 2 Zr)": {"ang": [1.46], "bond_index_ICOBI": [0.91]}, "adsorbate O (which had bonds to 1 O) to surface Zr (which had bonds to 6 O)": {"ang": [2.6], "bond_index_ICOBI": [0.24]}}, "height_of_its_lowest_O_over_the_outermost_O_ang": -0.01, "its_most_changed_bonds_free_and_adsorbed_ang": {"O–O": [[1.257, 1.476], [1.257, 1.355]]}, "largest_move_in_the_slab_but_for_H_ang": {"O": 2.32}, "shortest_distance_to_its_periodic_images_ang": 8.66}, "parts_of_the_energy_eV": {"straining_the_slab": 1.92, "straining_the_adsorbate": 1.15, "joining_the_two_in_those_shapes": -4.85}, "rVV10's_term_within_the_whole_eV": -0.25, "bader_charges_e": {"net_on_the_adsorbate's_atoms": -0.75, "at_its_closest_bonds_before_and_after": {"surface Zr (which had bonds to 5 O)": [2.61, 2.6], "surface O (which had bonds to 2 Zr)": [-1.3, -0.72], "adsorbate O (which had bonds to 1 O)": [-0.12, -0.7], "surface Zr (which had bonds to 6 O)": [2.63, 2.67]}}, "dipole_of_the_free_adsorbate_debye": 0.65, "shift_of_the_vacuum_level_on_adsorption_eV": 0.23, "vibrations": {"about": "Harmonic and unscaled. The slab is fixed but for atoms bonded to the adsorbate (unless 6.5 or more times as heavy as their partner), so some modes are partly the slab's. The zero-point change is with all of it fixed. The adsorbed list has only modes with over 12% of their kinetic energy on the adsorbate. Modes against the surface are rough, and those under 100 cm⁻¹ aren't listed.", "free_per_cm": [1244, 1152, 749], "adsorbed_per_cm": [958, 781, 654, 595, 525, 466, 333, 307, 278, 267, 255, 240, 198, 178, 140], "change_of_zero_point_energy_on_adsorption_eV": 0.05}, "other_relaxed_structures": [{"binding": "1 of its O is bonded to 2 Zr of the surface; 1 of its O is bonded to 1 O of the surface. Within the slab 1 Zr–O bond opened.", "closest_bonds": ["adsorbate O (which had bonds to 1 O) to surface Zr (which had bonds to 6 O), 2.16 Å", "adsorbate O (which had bonds to 1 O) to surface Zr (which had bonds to 5 O), 2.20 Å"], "energy_from_the_same_zero_eV": -1.78}], "structure": {"about": "In Å, from the slab's nearest atom, with z along the outward normal.", "cell_ang": [[10.255, 0.0, 0.0], [0.0, 10.464, 0.0], [0.0, 0.0, 27.0]], "adsorbate": ["O -0.92 0.15 1.11", "O -1.97 0.89 0.66", "O -2.64 0.05 -0.35"], "nearest_atoms_of_the_slab": ["O 0.00 0.00 0.00", "Zr -3.99 1.55 -1.20", "Zr -0.78 -1.43 -1.41", "O -4.63 -0.08 -2.30", "O -2.49 -2.46 -1.87", "O -1.82 -0.37 -3.15", "O 0.14 2.86 -0.30", "O -2.57 2.71 -1.90", "Zr 1.27 1.39 -1.13", "O 0.14 -2.85 -0.31", "O -5.06 -2.56 -0.29", "O -5.13 2.78 -0.23", "Zr -1.11 4.03 -1.35", "Zr -3.38 -1.61 -3.74", "O 0.64 -0.18 -2.43"]}}, "orbital_levels_from_the_vacuum_eV": {"about": "A thin slab's edges differ from a thick crystal's, and may be those of either face. An empty level within 1.2 eV of the vacuum is left out.", "r²SCAN+rVV10": {"clean_slab_over_the_whole_zone": {"highest_filled": -7.34, "lowest_empty": -3.36}, "free_adsorbate": {"highest_filled": -8.2, "lowest_empty": -6.0}, "with_the_adsorbate_on_the_mesh": {"highest_filled": -7.23, "lowest_empty": -3.59, "shares_of_those_on_the_adsorbate": [0.78, 0.0]}}, "HSE06": {"clean_slab_over_the_whole_zone": {"highest_filled": -8.05, "lowest_empty": -2.99}, "free_adsorbate": {"highest_filled": -9.38, "lowest_empty": -5.45}, "with_the_adsorbate_on_the_mesh": {"highest_filled": -8.14, "lowest_empty": -3.26, "shares_of_those_on_the_adsorbate": [0.7, 0.0]}}}, "runs_below": "They are those on the slab with its adsorbate, and any that ran out of memory. The references' had like inputs, and are left out with their warnings. The first steps were stopped after six on purpose, which the DFT code can call a failure.", "run_times": ["search for poses with the learned potential PET-MAD-S 1.6.0 and D3 (99 atoms): 631 s on 16 vCPUs (Intel Xeon).", "r²SCAN+rVV10 first steps from several poses in the DFT code, 3 runs (99 atoms): 151 to 251 s each on 8 vCPUs (AMD EPYC, Intel Xeon).", "r²SCAN+rVV10 relaxation, 6 runs (99 atoms): 60 to 307 s each on 8 vCPUs (AMD EPYC, Intel Xeon).", "r²SCAN+rVV10 forces at displaced structures, for vibrations, in the DFT code (99 atoms): 677 s on 8 vCPUs (AMD EPYC).", "r²SCAN+rVV10 single point, 4 runs (99 atoms): 176 to 672 s each on 8 vCPUs (AMD EPYC, Intel Xeon).", "rev-vdW-DF2 and RPBE single points, 2 runs (99 atoms): 26 to 364 s each on 8 vCPUs (AMD EPYC, Intel Xeon).", "HSE06 single point, 2 runs (99 atoms): 522 to 1,368 s each on 8 vCPUs (AMD EPYC, Intel Xeon).", "ωB97M-V single point (99 atoms): 1,434 s on 8 vCPUs (AMD EPYC).", "run in the DFT code that needed more memory: 7,672 s on 8 vCPUs (Intel Xeon).", "ωB97M-V single point (99 atoms): 2,443 s on 16 vCPUs (AMD EPYC)."]}